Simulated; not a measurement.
{"formula": "Li3TaO4", "space_group": "C2/c", "property": "point defect", "of": {"defect": "O vacancy", "site": ["O", "8f", 0.1956, 0.1249, 0.3678]}, "method": {"name": "HSE06 supercell at one k-point, with the atoms held where r²SCAN left them after a search in PBEsol, and corrected for its size", "program": "VASP 6.6.1, with our DFT code for the band gap and the permittivities, and pydefect 0.10.1 for the correction", "known_error": "Seven anion vacancies' levels were 0.5 eV from measured ones on average."}, "notes": ["The remaining notes are on the crystal's structure and ground state.", "In a wide-gap oxide of Ti, V, Nb, Ta, Mo or W, the gap in r²SCAN is typically 0 to 15% below the measured edge of absorption, by our tests."], "caution": "Some of these results are doubtful; see the notes after them.", "structure": {"cell": {"a": 8.478, "b": 8.494, "c": 9.28, "beta": 117.06}, "sites": [["Li", "8f", 0.0413, 0.1023, 0.1251], ["Li", "8f", 0.1809, 0.3767, 0.3637], ["Li", "8f", 0.1869, 0.1186, 0.8862], ["Ta", "8f", 0.0796, 0.3583, 0.6248], ["O", "8f", 0.0578, 0.3904, 0.1126], ["O", "8f", 0.0606, 0.1372, 0.6179], ["O", "8f", 0.1657, 0.3762, 0.8625], ["O", "8f", 0.1956, 0.1249, 0.3678]], "relaxed_in": "r²SCAN", "starting_structure": "a measured one from the Crystallography Open Database"}, "values": {"host_band_gap_eV": 6.21, "stable_charges": [2, 1, 0, -1, -2], "further_charges_may_be_stable": true, "transition_levels": [{"charges": "+2/+1", "above_valence_band_eV": 3.92, "below_conduction_band_eV": 2.29}, {"charges": "+1/0", "above_valence_band_eV": 4.64, "below_conduction_band_eV": 1.57}, {"charges": "0/-1", "above_valence_band_eV": 5.35, "below_conduction_band_eV": 0.86}, {"charges": "-1/-2", "above_valence_band_eV": 5.57, "below_conduction_band_eV": 0.64}]}, "ground_state": {"method": "r²SCAN", "program": "our DFT code", "energy_above_hull_meV_per_atom": 0, "magnetic_order": "none"}, "notes_on_the_results": {"notes": ["Charges from +2 to −2 were calculated, in a supercell of 128 atoms whose images lie 9.3 Å apart. There, at one mean-value k-point, away from Γ, VASP relaxed 13 defect structures with PBEsol, and then, with r²SCAN, the best at each charge that the defect held. A relaxation stops, often at its first step in the second functional, once it is predicted to gain under 4 meV more in the first or 8 meV in the second, and that gain is counted. One that runs out of steps may have up to 50 meV left. The size correction (after Kumagai and Oba) uses a static permittivity of 14 to 21 by axis. Of three sites it is on the one that is lowest at a charge of +2, by 0.03 and 0.20 eV in PBEsol. Its other charges were started only there, and on another site its levels may differ. Of the four sites that O has, only three were calculated.", "VASP then ran HSE06 on five of the defect's structures and on the perfect cell, with the atoms held. Those are the states that were stable in r²SCAN or might become so, and the hybrid hasn't tested any other charge. The valence-band top is the perfect cell's highest level, moved by r²SCAN's step from its k-point to the true top, and the gap of 6.2 eV is HSE06's by our DFT code. These values leave out spin–orbit coupling, which narrows the ground state's gap by 0.05 eV.", "As the Fermi level rises through the gap, the defect's charge seems to go from +2 to +1, then 0, then −1, then −2. (+2/+1) lies 3.92 eV above the valence-band top and 2.29 eV below the conduction-band bottom. (+1/0) lies 4.64 eV above the valence-band top and 1.57 eV below the conduction-band bottom. (0/−1) lies 5.35 eV above the valence-band top and 0.86 eV below the conduction-band bottom. (−1/−2) lies 5.57 eV above the valence-band top and 0.64 eV below the conduction-band bottom.", "Counting from the valence-band top, the study from r²SCAN's energies, in the same gap, has (+2/+1) at 3.83 eV; (+1/0) at 4.70 eV; (0/−1) at 5.35 eV; (−1/−2) at 5.59 eV.", "At a charge of +2, its nearest Ta (at first 1.88 Å away) moves about 0.4 Å outwards, and its 5 nearest Li (at first 2.04 to 2.22 Å away) move by 0.2 to 0.4 Å outwards. At a charge of +1, with one unpaired electron and 57% of the atoms' spin on one Ta, its nearest Ta (at first 1.88 Å away) moves about 0.2 Å outwards, and its 5 nearest Li (at first 2.04 to 2.22 Å away) move by 0.1 to 0.3 Å outwards. At a charge of 0, its nearest Ta (at first 1.88 Å away) moves about 0.05 Å outwards, and its 5 nearest Li (at first 2.04 to 2.22 Å away) move about 0.05 Å outwards. At a charge of −1, with one unpaired electron and 53% of the atoms' spin on one Ta, its nearest Ta (at first 1.88 Å away) moves about 0.25 Å outwards, and its 5 nearest Li (at first 2.04 to 2.22 Å away) move by 0.1 to 0.3 Å outwards. At a charge of −2, its nearest Ta (at first 1.88 Å away) moves about 0.2 Å outwards, and its 5 nearest Li (at first 2.04 to 2.22 Å away) move by under 0.05 Å on average.", "At a charge of +1, HSE06 leaves a force of 0.7 eV/Å, net of any in the perfect cell, on an atom, so that state might gain up to some tenths of an eV by relaxing.", "The study in r²SCAN has these doubts, which the hybrid hasn't tested. A separate search, for the crystal's neutral vacancies, which our DFT code relaxed from a learned potential's guesses, found this defect lower, with a formation energy at the valence-band top of 1.68 eV at a charge of 0, though perhaps on another site. So a stable charge or a level may be missing or wrong here.", "The charge −1 is stable by only 0.11 eV, which is within this method's error, so it may not be stable at all. In the study in r²SCAN, the last electron at a charge of −1 and −2 is bound hardly more deeply, if at all, than one that traps itself in the perfect crystal, which gains 1.01 eV with its self-interaction avoided. So it may belong or pass to the host, and those charges may not be stable. In such a compound of Ta, HSE06's gap may be too wide as well as too narrow, and the levels' depths err with it."]}, "run_times": {"this_property": ["Our DFT code, r²SCAN single point (32 atoms, 32 k-points): 11 s on 4 vCPUs (AMD EPYC).", "Our DFT code, HSE06 single point with band energies (32 atoms, 18 k-points, bands at 3 k-points): 64 s on 16 vCPUs (AMD EPYC).", "Our DFT code, r²SCAN single point with band energies (32 atoms, 72 k-points, bands at 4 k-points): 7 s on 16 vCPUs (AMD EPYC).", "Our DFT code, r²SCAN DFPT Γ-point phonons, permittivity and Born charges with their ground state (32 atoms, 32 k-points, further k-points of its own for the field's response): 52 s on 16 vCPUs (AMD EPYC).", "pydefect, finite-size charge corrections, 19 runs: 2 to 6 s each on 4 vCPUs, summing to 66 s.", "Its runs, timed or not, include those on the perfect crystal, and the semilocal search for the defect's structures."]}}